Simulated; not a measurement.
{"formula": "LaTcSi", "space_group": "P4/nmm", "property": "optical response and colour of a metal", "method": {"name": "r²SCAN", "program": "dft", "known_error": "In our tests on 21 metals, its reflectance near 633 nm missed the measured one by 4 percentage points in the median, but by 19 to 28 in copper, TiN and AuAl₂, and in an earlier test by 38 in VN."}, "notes": ["The spectrum is that of independent particles, without local fields or spin–orbit coupling. The free electrons' damping isn't calculated, but taken as 0.1 eV. The transitions between bands are smeared by 0.1 eV, and their lifetimes, which would smooth peaks and dips, are left out.", "A reflectance is a flat surface's at normal incidence, and the colour is that of its mirror reflection in daylight. They and ε are means over polarisations. The film is free-standing and has that mean ε, and the sunlight is AM1.5G. The sphere is far smaller than the wavelength, and a value for a range is a mean over photon energy. The dip is the lowest clear local minimum from 390 to 750 nm, and its place is only rough.", "r²SCAN misplaces the f levels of La, so the transitions from or to them are unreliable.", "The lowest plasmon is taken as the first energy at which ε₁ rises through zero with an ε₂ under 2, or under 5 if that zero is sharp. The strongest peak of energy loss can lie far higher. Over 8 eV ε₁ often grazes zero, so the plasmon can be many eV wide, and another zero could have counted. Its energy hasn't been tested against measurement."], "structure": {"origin_choice": 2, "cell": {"a": 4.425, "c": 6.734}, "sites": [["La", "2c", 0.25, 0.25, 0.309], ["Tc", "2a", 0.75, 0.25, 0], ["Si", "2c", 0.25, 0.25, 0.8366]], "relaxed_in": "r²SCAN", "starting_structure": "a calculated one from the Open Quantum Materials Database"}, "values": {"unscreened_plasma_energy_of_free_electrons_eV": 2.54, "least_unscreened_plasma_energy_over_polarisations_eV": 2.43, "polarisation_of_plasmon_and_onset": "none, as they are those of the mean ε", "lowest_plasmon_eV": 15.22, "interband_onset_eV": null, "reflectance_percent": {"450 nm": 39, "550 nm": 44, "633 nm": 44, "650 nm": 44}, "permittivity_at_633_nm": {"ε1": 5.1, "ε2": 14}, "dip_in_reflectance": {"wavelength_nm": 460, "reflectance_percent": 39}, "interband_ε2": {"0.5 eV": 52, "0.75 eV": 53, "1 eV": 37, "1.25 eV": 17, "1.5 eV": 16, "2 eV": 15, "3 eV": 14, "5 eV": 11}, "colour_CIELAB": {"L*": 72, "a*": -2, "b*": 5, "C*": 5}, "sunlight_absorbed_by_an_opaque_piece_percent": 49, "daylight_through_a_10_nm_film_percent": 30, "width_of_hyperbolic_range_eV": 0.0, "absorption_of_a_small_sphere_in_water_um2_per_um3": {"400 to 700 nm": 14, "700 to 1350 nm": 6.5}, "mean_interband_ε2_from_800_to_2500_nm": 35}, "ground_state": {"method": "r²SCAN", "program": "dft", "energy_above_hull_meV_per_atom": 0, "magnetic_order": "none"}, "notes_on_the_results": {"notes": ["The free electrons' plasma energy is 2.54 eV (2.6 across c and 2.4 along c). The mean ε₁ first rises through zero at 0.29 eV, but with an ε₂ of 56 that is too damped to count as a plasmon. The lowest zero that is sharp, or has little loss, is the plasmon at 15.22 eV.", "Up to 8 eV, the mean ε₂ of the transitions between bands has local peaks of 55 at 0.6 eV and 15 at 3.2 eV. It is already over 1 at 0.3 eV, the lowest energy that is looked at, so no onset is given. A clear window, in which it stays under 1 just above the plasmon, is looked for only where the plasmon lies under 5 eV.", "At 633 nm, depending on the polarisation, it reflects 42% across c and 47% along c, a contrast of 5 points.", "The absorption of a small sphere of it in water has no strong, clear peak between 0.5 and 5 eV, but rises to 45 μm² per μm³ by 5 eV. The sphere's plasmon needs ε₁ near −3.5 and a small ε₂.", "From 0.85 eV to 1.55 eV, ε₁ is negative for one polarisation and positive for another, and that is the widest of several such stretches. But to count as hyperbolic it has to be larger in size than ε₂ in both, and no such range is 0.05 eV wide. Within that stretch it comes nearest at 1.17 eV, where ε is −15 + 25i across c and 6.8 + 12i along c."]}, "run_times": {"this_property": ["r²SCAN single point with independent-particle optics (6 atoms, 490 k-points, 245-point k-mesh for the optics, 103 bands, k·p interpolation between the k-points): 52 s on 4 vCPUs (Intel Xeon)."]}}